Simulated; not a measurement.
{"formula": "SmPdIn", "space_group": "P-62m", "property": "relaxed structure and formation energy", "method": {"name": "r²SCAN", "program": "our DFT code", "known_error": "On compounds of trivalent lanthanides with 4f in the core in our tests, it missed measured volumes by 1.5% and five formation enthalpies by 0.1 eV per atom on average. Its competing phases and elements may have used one too. Put on one zero, their energies agreed within 0.13 meV per atom in nine of ten, but about one magnetic run in fifty ended in another state."}, "notes": ["A learned potential took the relaxation's first steps, and DFT finished it. No distortion of lower symmetry was looked for, except any that an order of spins or orbitals brings, so the crystal may be unstable against one.", "The hull is built from a list of measured and predicted phases of these elements, in the same method. Most of those were relaxed by a learned potential and then loosely by DFT, which in a few left the potential's cell as it was.", "The states at the Fermi level are averaged over about 0.1 eV.", "A label such as Pd1 counts that element's sites, in the structure's order.", "Sm is calculated as trivalent, with its 4f electrons held in the core, so their moment and levels are left out. Its PAW file is pslibrary's, regenerated with an added f projector that was set by agreement with VASP.", "Holding 4f in the core leaves false steps in formation energy from one lanthanide to the next. The energy above the hull mostly cancels these steps. A frozen 4f shell overstates the lanthanides' contraction. In our r²SCAN tests against measured cells, insulators' volumes were typically 2% too large with Pr or Nd and 1 to 2% too small with Dy to Tm, against 0.5% too large with Y, La or Lu."], "caution": "Some of these results are doubtful; see the notes after them.", "structure": {"cell": {"a": 7.754, "c": 3.892}, "sites": [["Sm", "3f", 0.4101, 0, 0], ["Pd", "1a", 0, 0, 0], ["Pd", "2d", "1/3", "2/3", 0.5], ["In", "3g", 0.7443, 0, 0.5]], "relaxed_in": "r²SCAN", "before_relaxation": {"source": "a calculated one from the Materials Project", "space_group": "P-62m", "cell": {"a": 7.766, "c": 3.895}, "sites": [["Sm", "3f", 0.4095, 0, 0], ["Pd", "1a", 0, 0, 0], ["Pd", "2d", "1/3", "2/3", 0.5], ["In", "3g", 0.7434, 0, 0.5]]}}, "values": {"formation_energy_eV_per_atom": -0.898, "energy_above_hull_meV_per_atom": 0, "band_gap_eV": 0.0, "states_at_fermi_level_per_eV_per_atom": 0.88, "unenhanced_sommerfeld_coefficient_mJ_per_K2_per_mol_of_atoms": 2.08, "density_g_per_cm3": 9.13, "volume_Å3_per_atom": 22.52, "magnetic_order_without_4f_moments": "none", "dimensions_of_bonding": 3, "is_polar": false, "nearest_neighbours_Å": {"Pd–In": 2.78, "Sm–Pd": 3.05}, "neighbours": {"Sm": "5 Pd (4 at 3.05 and 1 at 3.18 Å) and 6 In (2 at 3.24 and 4 at 3.40 Å)", "Pd1": "6 In at 2.78 Å and 3 Sm at 3.18 Å", "Pd2": "3 In at 2.93 Å and 6 Sm at 3.05 Å", "In": "4 Pd (2 at 2.78 and 2 at 2.93 Å) and 6 Sm (2 at 3.24 and 4 at 3.40 Å)"}, "shortest_distances_of_other_pairs_Å": {"In–In": 3.43, "Sm–Sm": 3.89, "Pd–Pd": 3.89}, "lowest_mixture_of_other_formulas": [{"formula": "Sm3Pd2In4", "space_group": "P-6", "share_of_atoms": 0.5, "formation_energy_eV_per_atom": -0.819, "structure_is_by_analogy": true}, {"formula": "Sm2Pd2In", "space_group": "P4/mbm", "share_of_atoms": 0.278, "formation_energy_eV_per_atom": -0.913, "structure_is_from": "the Materials Project"}, {"formula": "SmPd2In", "space_group": "P6_3/mmc", "share_of_atoms": 0.222, "formation_energy_eV_per_atom": -0.871, "structure_is_by_analogy": true}], "energy_above_that_mixture_meV_per_atom": -41}, "notes_on_the_results": {"notes": ["The formation energy is relative to rhombohedral Sm, fcc Pd (ferromagnetic in r²SCAN, unlike the real metal; the moments lower it by about 10 meV per atom) and tetragonal In.", "Learned potentials relaxed some other structures of this formula and put them higher, and DFT didn't calculate them, so one may still be lower.", "No lower state came from starting with parallel or opposed spins."]}, "run_times": {"relaxation_and_ground_state": ["The learned potential PET-OMat, first guess at the structure, which DFT may not use (9 atoms): 10 s on 4 vCPUs (AMD EPYC).", "Our DFT code, r²SCAN single point, 10 runs (9 atoms): from 11 s (225 k-points, light settings) to 35 s (225 k-points, spin-polarised, light settings) on 4 vCPUs (AMD EPYC), summing to 3.2 min.", "Our DFT code, r²SCAN single point, 4 runs (18 atoms, spin-polarised, light settings): from 19 s (5×5×5 k-mesh) to 42 s (180 k-points) on 16 vCPUs (AMD EPYC), summing to 1.9 min.", "Our DFT code, r²SCAN relaxation (9 atoms, 250 k-points, 7 steps): 39 s on 4 vCPUs (AMD EPYC).", "Our DFT code, r²SCAN relaxation (9 atoms, 637 k-points, 7 steps): 27 s on 16 vCPUs (AMD EPYC).", "Our DFT code, r²SCAN single point with band energies (9 atoms, 250 k-points, bands at 128 k-points): 16 s on 16 vCPUs (AMD EPYC).", "Together these used 58 vCPU-minutes."]}}